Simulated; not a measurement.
{"formula": "Eu3OsO7", "space_group": "Cmcm", "property": "magnetic ground state among collinear orders", "method": {"name": "r²SCAN", "program": "dft", "known_error": "On compounds whose moments are Eu's in our tests, it told rightly whether a magnet has a net moment or is an antiferromagnet in 40 of 65, gave a net moment to 25 of the 51 antiferromagnets, and gave moments to all 6 that have no magnetic order. Its competing phases and elements may have used any of our builds. Put on one zero, their energies agreed within 0.13 meV per atom in nine of ten, but about one magnetic run in fifty ended in another state."}, "notes": ["The moments are spins alone, and a site's is that within a sphere whose radius is about 0.4 of its atom's shortest bond. That holds only a third to three quarters of a 4d or 5d ion's spin.", "A label such as Eu1 counts that element's sites, in the structure's order.", "The values with spin–orbit coupling rest on a further run, with no atom moved and the spins started along c. All the others leave it out.", "The polarisation is averaged over about 0.1 eV.", "r²SCAN can make the volume of a compound of divalent Eu 5% too small. It also binds trivalent Eu too weakly, by about 0.6 eV for each Eu atom beyond its usual error, in our test against measurement.", "The magnetic orders were compared without spin–orbit coupling, which is strong on Os, and can change which is lowest.", "r²SCAN can give a metal moments that are too large, or that the real one lacks, and can choose the wrong order."], "caution": "Some of these results are doubtful; see the notes after them.", "structure": {"cell": {"a": 10.776, "b": 7.33, "c": 7.495}, "sites": [["Eu", "4a", 0, 0, 0], ["Eu", "8g", 0.2288, 0.2971, 0.25], ["Os", "4b", 0, 0.5, 0], ["O", "4c", 0, 0.4285, 0.25], ["O", "8g", 0.1318, 0.0263, 0.25], ["O", "16h", 0.1252, 0.3122, 0.5359]], "relaxed_in": "r²SCAN", "starting_structure": "a calculated one from the Materials Project"}, "values": {"magnetic_order": "ferrimagnetic", "kind_of_order_is_decided_in_this_method": false, "net_moment_μB_per_formula_unit": 18.0, "magnetisation_T": 1.42, "site_moments_μB": {"Eu1": 6.09, "Eu2": 6.0, "Os": [1.04, -1.27], "O2": -0.15, "O3": [0.04, -0.17]}, "spin_polarisation_at_fermi_level_percent": 80, "with_spin_orbit": {"sizes_of_spin_moments_μB": {"Eu": 6.0, "Os": {"from": 1.0, "to": 1.22}, "O": {"from": 0.0, "to": 0.16}}, "net_spin_moment_μB_per_formula_unit": 17.95}, "without_it_on_the_same_k_points": {"sizes_of_spin_moments_μB": {"Eu": 6.03, "Os": {"from": 1.03, "to": 1.27}, "O": {"from": 0.0, "to": 0.17}}, "net_spin_moment_μB_per_formula_unit": 18.0}, "list_of_orders": [{"order": "parallel spins", "energy_meV_per_magnetic_atom": 0}, {"order": "the ground state's order (spins opposed in all of the Os–Os pairs at 3.75 Å, none at 6.53 Å, none of the Eu1–Eu1 pairs at 3.75 Å and none of the Eu1–Eu2 pairs at 5.99 Å)", "energy_meV_per_magnetic_atom": 3.8}, {"order": "spins opposed in none of the Os–Os pairs at 3.75 Å, all at 6.53 Å, none of the Eu1–Eu1 pairs at 3.75 Å and none of the Eu1–Eu2 pairs at 5.99 Å", "energy_meV_per_magnetic_atom": 4.7}, {"order": "Eu opposed to Os", "energy_meV_per_magnetic_atom": 21}]}, "ground_state": {"method": "r²SCAN", "program": "dft", "energy_above_hull_meV_per_atom": 0}, "notes_on_the_results": {"notes": ["By their coarse meshes of k-points, the list's energies can be several meV off.", "Its Eu has a moment of about 6 μB, which marks it as trivalent, or nearly so. The real trivalent ion has no moment in its ground state, since its orbital moment, which is left out here, cancels its spin. r²SCAN also puts its one empty majority-spin 4f level at or just above the Fermi level, which closes any real gap or makes it far too narrow.", "The magnetic order is undecided, since the lowest states are too close to rank with confidence. One of them has a net moment of 21.0 μB per formula unit, and the values are for another. Os spins are opposed in all of the Os–Os pairs at 3.75 Å. The pairs of Os spins that O bridges at over 140° are Os–O–Os at 3.75 Å (149°), all opposed.", "This is the lowest state found from 48 collinear starts. The list's distances and energies, per Eu or Os atom, are from rougher runs with fewer k-points, on the structure relaxed from parallel spins. With the two compared states relaxed and with the full k-points, this state lies 2.1 meV per Eu or Os atom below parallel spins. The list leaves out further states, from +5.6 up.", "In its magnetic order, a distortion shifts atoms by up to 0.02 Å, which is averaged out in the structure that is given. Before that averaging, Eu2 has 7 O at 2.24 to 2.65 Å; half of Os has 6 O (4 at 1.93 and 2 at 1.94 Å) and half has 6 O (2 at 1.95 and 4 at 1.96 Å).", "The minority spin has a gap of 0.87 eV, with the Fermi level within 0.05 eV of its lower edge. r²SCAN puts europium's filled 4f states too high, which often closes a gap, and then makes its magnetic order and spin polarisation unreliable. In that functional the crystal's electrons nearly fill whole bands, so the real one may well be a semiconductor."]}}